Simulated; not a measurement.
{"formula": "Ba2AgBiO6", "space_group": "C2/m", "property": "spin–orbit splittings at the band edges", "method": {"name": "r²SCAN with spin–orbit coupling", "program": "dft", "known_error": "In our tests on 11 semiconductors with no atom heavier than tellurium, r²SCAN's split-off energies were typically 5% under the measured ones (in Carrier and Wei, arXiv:cond-mat/0403409), while its gaps are usually too narrow, and its spin splittings have had only one test against measurement (Sakano et al., arXiv:1205.3005)."}, "notes": ["The bands, and so the gap, were made self-consistent with spin–orbit coupling, with no atom moved.", "The crystal has an inversion, which with time reversal keeps every level twofold, so no band's spins are split.", "Coordinates of k are in the reciprocal axes of the conventional cell.", "The remaining notes are on the crystal's structure and ground state.", "In our tests on oxides and fluorides of Cu or Ag that is beyond divalent, the gap in r²SCAN was typically 45 to 65% narrower than HSE06's, which may itself be too wide."], "structure": {"cell": {"a": 11.107, "b": 5.771, "c": 5.784, "beta": 122.13}, "sites": [["Ag", "2a", 0, 0, 0], ["Ba", "4i", 0.2518, 0, 0.7346], ["Bi", "2d", 0, 0.5, 0.5], ["O", "4i", 0.2863, 0, 0.2326], ["O", "8j", 0.0452, 0.243, 0.2861]], "relaxed_in": "r²SCAN", "starting_structure": "a calculated one from the Alexandria database"}, "values": {"r²SCAN_gap_without_the_coupling_eV": 0.85, "r²SCAN_gap_with_the_coupling_eV": 0.86, "valence_top_at": "zone-boundary point k = (1, 0, 0)", "conduction_bottom_at": "near k = (0, 0.39, 0.5)", "valence_spin_splitting_meV": 0, "valence_spin_splitting_coefficient_α_eV_Å": 0, "conduction_spin_splitting_meV": 0, "conduction_spin_splitting_coefficient_α_eV_Å": 0}, "ground_state": {"method": "r²SCAN", "program": "dft", "energy_above_hull_meV_per_atom": 34, "magnetic_order": "none"}, "notes_on_the_results": {"notes": ["Without the coupling, neither edge is a threefold level that lies clear of the other bands, so no split-off energy is given."]}, "run_times": {"this_property": ["r²SCAN+SOC single point with band energies (10 atoms, 120 k-points, with a search for the band edges over many further k-points): 14 s on 16 vCPUs (AMD EPYC)."]}}